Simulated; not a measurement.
{"formula": "Sc2CoAl3", "space_group": "P6_3/mmc", "property": "optical response and colour of a metal", "method": {"name": "r²SCAN", "program": "dft", "known_error": "In our tests on 21 metals, its reflectance near 633 nm missed the measured one by 4 percentage points in the median, but by 19 to 28 in copper, TiN and AuAl₂, and in an earlier test by 38 in VN."}, "notes": ["The spectrum is that of independent particles, without local fields or spin–orbit coupling. The free electrons' damping isn't calculated, but taken as 0.1 eV. The transitions between bands are smeared by 0.1 eV, and their lifetimes, which would smooth peaks and dips, are left out.", "A reflectance is a flat surface's at normal incidence, and the colour is that of its mirror reflection in daylight. They and ε are means over polarisations. The film is free-standing and has that mean ε, and the sunlight is AM1.5G. The sphere is far smaller than the wavelength, and a value for a range is a mean over photon energy.", "These are the figures of the magnetic order that is given, and can change much with that order. The plasma energy and colour can be far off if the moments are false.", "The lowest plasmon is taken as the first energy at which ε₁ rises through zero with an ε₂ under 2, or under 5 if that zero is sharp. The strongest peak of energy loss can lie far higher. Over 8 eV ε₁ often grazes zero, so the plasmon can be many eV wide, and another zero could have counted. Its energy hasn't been tested against measurement.", "The remaining notes are on the crystal's structure and ground state.", "r²SCAN can give a metal moments that are too large, or that the real one lacks, and can choose the wrong order."], "values": {"unscreened_plasma_energy_of_free_electrons_eV": 1.87, "least_unscreened_plasma_energy_over_polarisations_eV": 1.62, "polarisation_of_plasmon_and_onset": "along c", "lowest_plasmon_eV": 16.2, "interband_onset_eV": null, "reflectance_percent": {"450 nm": 52, "550 nm": 57, "633 nm": 59, "650 nm": 58}, "permittivity_at_633_nm": {"ε1": -0.57, "ε2": 26}, "interband_ε2": {"0.5 eV": 63, "0.75 eV": 53, "1 eV": 37, "1.25 eV": 32, "1.5 eV": 27, "2 eV": 25, "3 eV": 14, "5 eV": 10}, "plasmonic_quality_−ε1/ε2_at_633_nm": 0.02, "colour_CIELAB": {"L*": 80, "a*": 0, "b*": 4, "C*": 4}, "sunlight_absorbed_by_an_opaque_piece_percent": 43, "daylight_through_a_10_nm_film_percent": 21, "width_of_hyperbolic_range_eV": 0.0, "absorption_of_a_small_sphere_in_water_um2_per_um3": {"400 to 700 nm": 15, "700 to 1350 nm": 4.3}, "mean_interband_ε2_from_800_to_2500_nm": 43}, "structure": {"cell": {"a": 5.268, "c": 8.238}, "sites": [["Sc", "4f", "1/3", "2/3", 0.0564], ["Co", "2a", 0, 0, 0], ["Al", "6h", 0.8358, 0.6716, 0.25]], "relaxed_in": "r²SCAN", "starting_structure": "a calculated one from the Open Quantum Materials Database"}, "ground_state": {"method": "r²SCAN", "program": "dft", "energy_above_hull_meV_per_atom": 0, "magnetic_order": "ferrimagnetic"}, "notes_on_the_results": {"notes": ["The free electrons' plasma energy is 1.87 eV (1.6 across c and 2.3 along c). The plasmon is given for light polarised along c, where the crystal conducts best. That polarisation's ε₁ first rises through zero at 0.23 eV, but with an ε₂ of 47 that is too damped to count as a plasmon. The lowest zero that is sharp, or has little loss, is the plasmon at 16.20 eV.", "Up to 8 eV, the mean ε₂ of the transitions between bands has local peaks of 75 at 0.6 eV and 11 at 5.6 eV. For light polarised along c, the ε₂ of the transitions between bands is already over 1 at 0.3 eV, the lowest energy that is looked at, so no onset is given. A clear window, in which it stays under 1 just above the plasmon, is looked for only where the plasmon lies under 5 eV.", "At 633 nm, by axis, ε is 0.63 + 27i across c and −3.0 + 25i along c.", "Between 0.5 and 5 eV, a small sphere of it in water absorbs with its most prominent peak at 3.84 eV, where its cross-section for each volume is 47 μm² per μm³ and ε is −0.77 + 6.7i. The sphere's plasmon needs ε₁ near −3.5 and a small ε₂.", "From 0.67 eV to 0.93 eV, ε₁ is negative for one polarisation and positive for another, and that is the widest of several such stretches. But to count as hyperbolic it has to be larger in size than ε₂ in both, and no such range is 0.05 eV wide. Within that stretch it comes nearest at 0.80 eV, where ε is 19 + 47i across c and −13 + 50i along c."]}, "run_times": {"this_property": ["r²SCAN single point with independent-particle optics (12 atoms, 864 k-points, 90 empty bands, k·p interpolation between the k-points, spin-polarised): 16 min on 16 vCPUs (AMD EPYC)."]}}